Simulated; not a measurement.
{"formula": "Cs2TaI4Br2", "space_group": "C2/m", "property": "band gap", "method": {"name": "HSE06, without phonons or spin–orbit coupling", "program": "dft", "known_error": "In our one test on a magnet of a 4d or 5d metal HSE06's gap was about 2 eV wider than the measured one, and in 44 magnetic insulators of 3d metals it missed by 0.7 eV on average."}, "notes": ["Whether the gap is direct is judged in the zone of the magnetic cell, which is twice as large as the crystal's primitive cell and folds its bands.", "Spin–orbit coupling, which is left out, may narrow this gap.", "In our tests on 207 iodides, it took 0.2 eV off the gap in the median, and up to 0.5.", "An atomic sphere holds only a third to three quarters of a 4d or 5d ion's spin.", "The remaining notes are on the crystal's structure and ground state.", "The magnetic orders were compared without spin–orbit coupling, which is strong on Ta, and can change which is lowest.", "r²SCAN+rVV10 can choose the wrong magnetic order, or give one to a crystal that really has none."], "values": {"band_gap_eV": 1.34, "gap_type": "direct", "least_direct_gap_eV": 1.34, "band_gap_with_spin_orbit_eV": null, "sizes_of_the_largest_moments_within_atomic_spheres_μB": {"Ta": 0.59}}, "structure": {"cell": {"a": 10.467, "b": 11.713, "c": 7.821, "beta": 131.76}, "sites": [["Cs", "4g", 0, 0.2649, 0], ["Ta", "2c", 0, 0, 0.5], ["I", "4h", 0, 0.2415, 0.5], ["I", "4i", 0.2198, 0, 0.9832], ["Br", "4i", 0.2558, 0, 0.5315]], "relaxed_in": "r²SCAN+rVV10", "starting_structure": "a calculated one, made by putting other elements into a structure from the Materials Project or the Crystallography Open Database and relaxing it with the learned potential PET-OMat"}, "ground_state": {"method": "r²SCAN+rVV10", "program": "dft", "energy_above_hull_meV_per_atom": 0, "band_gap_eV": 0.54, "band_gap_with_spin_orbit_eV": 0.51, "magnetic_order": "antiferromagnetic"}, "notes_on_the_results": {"notes": ["HSE06 with spin–orbit coupling isn't set up here for magnets. The change that the coupling makes in r²SCAN+rVV10 would leave a gap of 1.31 eV, but what it does to this partly filled shell there needn't hold in HSE06."]}, "run_times": {"this_property": ["HSE06 single point with band energies (18 atoms, 16 k-points, bands at 6 k-points, spin-polarised): 95 s on 32 vCPUs (Intel Xeon)."]}}